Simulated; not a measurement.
{"formula": "Na3Mg(CO3)2Cl", "space_group": "Fd-3", "property": "refractive index and optical absorption", "method": {"name": "r²SCAN by independent particles, moved to HSE06's gap, without excitons, local fields, phonons or spin–orbit coupling", "program": "dft", "known_error": "In our tests on 54 crystals with direct gaps over 1.2 eV, it missed the refractive index measured below the gap by 3% on average, while Abbe numbers were about a quarter too high, and absorption near the edge was often only half the measured."}, "notes": ["The onsets share the error of HSE06's gap. In our tests on 19 crystals other than halides to which it gave over 6 eV, HSE06 missed the measured gap, mostly an edge of absorption, by 0.65 eV on average, and was usually too narrow.", "The remaining notes are on the crystal's structure and ground state.", "The gap in r²SCAN is typically 20 to 30% too narrow, by our tests."], "structure": {"origin_choice": 2, "cell": {"a": 14}, "sites": [["Na", "48f", 0.3981, 0.125, 0.125], ["Mg", "16c", 0, 0, 0], ["C", "32e", 0.2169, 0.2169, 0.2169], ["O", "96g", 0.014, 0.1046, 0.2711], ["Cl", "16d", 0.5, 0.5, 0.5]], "relaxed_in": "r²SCAN", "starting_structure": "a measured one from the Crystallography Open Database"}, "values": {"refractive_index_at_long_wavelengths": 1.53, "electronic_permittivity": 2.34, "refractive_index_at_589_nm": 1.54, "abbe_number": 63, "onset_of_direct_absorption_at_1_per_μm_eV": 7.08, "onset_above_band_gap_eV": 1.03, "onset_of_direct_absorption_at_10_per_μm_eV": 7.69, "direct_absorption_at_589_nm_per_μm": 0, "efficiency_of_an_ideal_solar_cell_0.5_μm_thick_by_direct_absorption_percent": 0.0}, "measured": ["The measured refractive index is 1.514, for visible light (quoted by Fleischer et al., U.S. Geological Survey Bulletin 1627, 1984).", "An index that is measured with visible or near-infrared light lies above its long-wavelength limit, and the more so the nearer the light is to the gap.", "Measured: refractive index 1.5117 (northupite, single crystal, at 671 nm).", "Measured: refractive index 1.5117 (northupite, single crystal, at 671 nm, Li line, natural crystals, prism method)."], "ground_state": {"method": "r²SCAN", "program": "dft", "energy_above_hull_meV_per_atom": 0, "magnetic_order": "none"}, "notes_on_the_results": {"notes": ["Every transition is moved up by 1.16 eV, which makes the least direct gap 6.05 eV, as in HSE06. That is also its band gap.", "The transition across r²SCAN's least direct gap, at Γ, is forbidden or nearly so: its Kane energy 2|p|²/m is under 0.01 eV. The first transition at that point whose mean Kane energy is 1 eV or more lies 1.19 eV higher.", "Direct absorption that is under 1 per μm, but can still matter in a thick piece, begins at the least direct gap of 6.05 eV.", "Up to 13 eV, the mean ε₂, smoothed by 0.1 eV, has peaks of 0.73 at 7.9 eV, 4.3 at 9.0 eV and 3.9 at 9.4 eV."]}, "run_times": {"this_property": ["HSE06 single point (52 atoms, 2×2×2 k-mesh): 17 s on 16 vCPUs (AMD EPYC).", "r²SCAN single point with independent-particle optics (52 atoms, 3×3×3 k-mesh, 325 bands, k·p interpolation between the k-points): 83 s on 4 vCPUs (AMD EPYC).", "r²SCAN single point with independent-particle optics (52 atoms, 3×3×3 k-mesh, 1 k-point for the optics, 95 empty bands): 41 s on 4 vCPUs (AMD EPYC).", "Together these used 13 vCPU-minutes."]}}